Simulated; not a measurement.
{"formula": "Sr3AsN", "space_group": "Imma", "property": "Bader charges", "method": {"name": "r²SCAN+rVV10, with Bader's analysis of the density", "program": "our DFT code", "known_error": "In our tests on over 100 crystals, our DFT code's and VASP's mean charges of an element differed by 0.01 e in the median, and by about 0.3 e at most, in perchlorates, where our DFT code's match a calculation with all the electrons."}, "notes": ["A Bader charge is not an oxidation state: in a salt it's usually smaller, and in an alloy it also counts how the atoms share the space.", "Our own script averages the atoms' charges, and gives any maximum of the density on a bond between two like atoms of a non-metal or metalloid to those atoms."], "caution": "The crystal's structure or ground state is in some doubt; see the notes after the results.", "values": {"mean_charges_e": {"Sr": 1.37, "As": -2.07, "N": -2.04}, "mean_basin_volumes_Å3": {"Sr": 20.3, "As": 48.7, "N": 20.5}}, "structure": {"cell": {"a": 7.136, "b": 10.107, "c": 7.205}, "sites": [["Sr", "4e", 0, 0.25, 0.0685], ["Sr", "8g", 0.25, 0.5366, 0.25], ["As", "4e", 0, 0.25, 0.5055], ["N", "4a", 0, 0, 0]], "relaxed_in": "r²SCAN+rVV10", "starting_structure": "a calculated one from the Alexandria database"}, "ground_state": {"method": "r²SCAN+rVV10", "program": "our DFT code", "energy_above_hull_meV_per_atom": 9, "magnetic_order": "none"}, "notes_on_the_results": {"notes": ["The remaining notes are on the crystal's structure and ground state.", "The crystal lies 9 meV per atom above another structure of this formula, one built by analogy with a form of Ca₃AsN, in space group Pnma.", "At its size, the gap in r²SCAN+rVV10 is typically 20 to 40% too narrow, by our tests, and can be under half the real one."]}, "run_times": {"this_property": ["Our DFT code, r²SCAN+rVV10 single point with Bader charges (10 atoms, 144 k-points): 26 s on 4 vCPUs (AMD EPYC)."]}}